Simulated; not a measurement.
{"formula": "Mg5RhAu4", "space_group": "P4/mmm", "property": "Mössbauer parameters", "of": {"nucleus": "197Au"}, "method": {"name": "r²SCAN", "program": "dft", "known_error": "Those of linear gold(I) were 11 to 38% too small, and those of square-planar gold(III) up to 1.9 mm/s off, most of all where the measured one is near zero."}, "notes": ["Spin–orbit coupling is left out, which can move the gradients at and beside Au. In our tests it moved some heavy elements' by next to nothing, and Bi's in Bi₂Se₃ by over half.", "The line was fitted to shifts from −1.47 to +2.45 mm/s, so one outside that range may be further off."], "structure": {"cell": {"a": 3.241, "c": 16.066}, "sites": [["Mg", "1a", 0, 0, 0], ["Mg", "2g", 0, 0, 0.2061], ["Mg", "2g", 0, 0, 0.4108], ["Rh", "1d", 0.5, 0.5, 0.5], ["Au", "2h", 0.5, 0.5, 0.1045], ["Au", "2h", 0.5, 0.5, 0.3091]], "relaxed_in": "r²SCAN", "starting_structure": "a calculated one from the Alexandria database"}, "values": {"sites": {"Au1": {"isomer_shift_mm_per_s": null, "quadrupole_splitting_mm_per_s": 0.28, "Vzz_1e21_V_per_m2": 2.66, "asymmetry": 0, "Vzz_axis": "along c"}, "Au2": {"isomer_shift_mm_per_s": null, "quadrupole_splitting_mm_per_s": -1.11, "Vzz_1e21_V_per_m2": -10.5, "asymmetry": 0, "Vzz_axis": "along c (towards a neighbouring Rh)"}}}, "ground_state": {"method": "r²SCAN", "program": "dft", "energy_above_hull_meV_per_atom": 6, "magnetic_order": "none"}, "notes_on_the_results": {"notes": ["The parameters are for atoms at rest. Velocities are for the γ ray of 77.3 keV. The splitting has the sign of eQVzz, for the ground level's tabulated quadrupole moment Q of +547 mb (Stone, IAEA, INDC(NDS)-0833, 2021). A site's number counts its element's sites in the structure's order.", "At Au1 the isomer shift comes out as +4.33 mm/s.", "At Au2 the isomer shift comes out as +4.29 mm/s.", "By Löwdin's projections in the DFT code, Au1's d orbitals hold 9.83 electrons, and dxy + dx²−y² − (dxz + dyz)/2 − dz² is 0.00, with z along the axis of Vzz; Au2's d orbitals hold 9.83 electrons, and dxy + dx²−y² − (dxz + dyz)/2 − dz² is +0.01, with z along the axis of Vzz. These counts move charge from anions to cations, so they compare only between sites with like neighbours, and to about 0.03 electron. A positive imbalance makes Vzz more positive, but uneven p orbitals, which aren't counted, often outweigh it.", "The isomer shift is against a source in Pt, from the density at the nucleus by a straight line that is fitted to the measured shifts of 12 sites. It misses those by nearly a fifth of their range, so the shift isn't given as a value."]}, "run_times": {"this_property": ["r²SCAN single point with electric field gradients (10 atoms, 2,352 k-points): 39 s on 4 vCPUs (AMD EPYC).", "r²SCAN single point with electric field gradients on a coarser k-mesh as a check (10 atoms, 1,176 k-points): 71 s on 4 vCPUs (Intel Xeon).", "r²SCAN single point (10 atoms, 512 k-points): 21 s on 4 vCPUs (AMD EPYC).", "Together these used 8.7 vCPU-minutes."]}}